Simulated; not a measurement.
{"formula": "Cr2MnGa", "space_group": "Imm2", "property": "Bader charges", "method": {"name": "r²SCAN, with Bader's analysis of the density", "program": "our DFT code", "known_error": "In our tests on over 100 crystals, our DFT code's and VASP's mean charges of an element differed by 0.01 e in the median, and by about 0.3 e at most, in perchlorates, where our DFT code's match a calculation with all the electrons."}, "notes": ["Sites are numbered by element in the order of the structure's list, and are given only where an element's atoms differ by 0.05 e or more.", "A Bader charge is not an oxidation state: in a salt it's usually smaller, and in an alloy it also counts how the atoms share the space.", "Our own script averages the atoms' charges, and gives any maximum of the density on a bond between two like atoms of a non-metal or metalloid to those atoms.", "Electrons between the atoms, as in an electride, count as an atom's unless the density has a maximum there.", "The remaining notes are on the crystal's structure and ground state.", "r²SCAN puts the magnetic metals Cr, Fe and Co too low in energy beside many of their compounds, so one that has been made can seem unstable, most of all where that element is among its competing phases.", "r²SCAN can give a metal moments that are too large, or that the real one lacks, and can choose the wrong order.", "r²SCAN's large moments on Cr made several metals' volumes over 5% too large in our tests."], "caution": "The crystal's structure or ground state is in some doubt; see the notes after the results.", "structure": {"cell": {"a": 3.153, "b": 4.228, "c": 8.432}, "sites": [["Cr", "2a", 0, 0, 0], ["Cr", "2b", 0, 0.5, 0.2558], ["Mn", "2a", 0, 0, 0.51], ["Ga", "2b", 0, 0.5, 0.7591]], "relaxed_in": "r²SCAN", "starting_structure": "a calculated one from the Open Quantum Materials Database"}, "values": {"mean_charges_e": {"Cr": 0.28, "Mn": 0.02, "Ga": -0.58}, "charges_of_unlike_sites_e": {"Cr1": 0.24, "Cr2": 0.31}, "mean_basin_volumes_Å3": {"Cr": 13.0, "Mn": 13.8, "Ga": 16.4}}, "ground_state": {"method": "r²SCAN", "program": "our DFT code", "energy_above_hull_meV_per_atom": 44, "magnetic_order": "antiferromagnetic", "kind_of_order_is_decided_in_this_method": false}, "notes_on_the_results": {"notes": ["The remaining notes are on the crystal's structure and ground state.", "The crystal's relaxation began in space group F-43m with 4 atoms in the primitive cell, and didn't keep that symmetry.", "The magnetic order is undecided, since the runs disagree on how the lowest states rank."]}, "run_times": {"this_property": ["Our DFT code, r²SCAN single point with Bader charges (8 atoms, 780 k-points, spin-polarised): 51 s on 16 vCPUs (AMD EPYC)."]}}